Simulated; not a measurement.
{"formula": "La2Mo3O12", "space_group": "P-42_1m", "property": "spin–orbit splittings at the band edges", "method": {"name": "r²SCAN with spin–orbit coupling", "program": "dft", "known_error": "In our tests on 11 semiconductors with no atom heavier than tellurium, r²SCAN's split-off energies were typically 5% under the measured ones (in Carrier and Wei, arXiv:cond-mat/0403409), while its gaps are usually too narrow, and its spin splittings have had only one test against measurement (Sakano et al., arXiv:1205.3005)."}, "notes": ["The bands, and so the gap, were made self-consistent with spin–orbit coupling, with no atom moved.", "The remaining notes are on the crystal's structure and ground state.", "In a wide-gap oxide of Ti, V, Nb, Ta, Mo or W, the gap in r²SCAN is typically 0 to 15% below the measured edge of absorption, by our tests."], "structure": {"cell": {"a": 7.67, "c": 10.978}, "sites": [["La", "4e", 0.1911, 0.6911, 0.262], ["Mo", "2a", 0, 0, 0], ["Mo", "4e", 0.2101, 0.7101, 0.6447], ["O", "4e", 0.1984, 0.6984, 0.4854], ["O", "4e", 0.3701, 0.8701, 0.6887], ["O", "8f", 0.0065, 0.7739, 0.7025], ["O", "8f", 0.0419, 0.8174, 0.0931]], "relaxed_in": "r²SCAN", "starting_structure": "a guess, made by putting other elements into another crystal's structure, and relaxing or resizing it with learned potentials"}, "values": {"r²SCAN_gap_without_the_coupling_eV": 4.17, "r²SCAN_gap_with_the_coupling_eV": 4.16, "valence_top_at": "Γ", "conduction_bottom_at": "Γ", "valence_spin_splitting_meV": 0, "valence_spin_splitting_coefficient_α_eV_Å": "under 0.05", "conduction_spin_splitting_meV": 0, "conduction_spin_splitting_coefficient_α_eV_Å": "under 0.05"}, "measured": ["Measured on La2Mo3O12 (crystalline La2Mo3O12 with isolated MoO4 tetrahedra, C2/c): band gap 3.6 eV (powder, diffuse reflectance)."], "ground_state": {"method": "r²SCAN", "program": "dft", "energy_above_hull_meV_per_atom": 16, "magnetic_order": "none"}, "notes_on_the_results": {"notes": ["Without the coupling, neither edge is a threefold level that lies clear of the other bands, so no split-off energy is given.", "Spins at the valence edge: the band's two branches lie within 1 meV of each other. Near Γ they have no splitting that is linear in k, or one with a coefficient under 0.05 eV Å. The fit gives about 0.010, which is too small to be resolved here.", "Spins at the conduction edge: the band's two branches lie within 1 meV of each other. Near Γ they have no splitting that is linear in k, or one with a coefficient under 0.05 eV Å.", "The remaining notes are on the crystal's structure and ground state.", "The crystal lies 16 meV per atom above another structure of this formula, in space group C2/c."]}, "run_times": {"this_property": ["r²SCAN+SOC single point with band energies (34 atoms, 3×3×3 k-mesh, with a search for the band edges over many further k-points): 2.9 min on 16 vCPUs (AMD EPYC)."]}}